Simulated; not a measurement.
{"subject": "Diffusion of one F adatom on Co(10-10)", "series": ["Adatoms on Co(10-10), in which the adatom changes", "F adatoms on metals' hcp (10-10) faces, in which the substrate's metal changes"], "substrate": "The cell has Co₆₄ and one adatom, in 10.06 × 8.18 Å at 90°, and is 23.1 Å high. It was cut from the hcp crystal (a = 2.516 Å in RPBE, and r²SCAN+rVV10's c/a of 1.626), with close-packed rows along x, and its lowest 24 atoms are held. In RPBE the slab's moments of over 0.3 μB are all parallel. The clean slab was relaxed in each semilocal method, also from one random shake, which found nothing lower by over 0.02 eV. No other reconstruction was tried, whatever the real face does.", "method": {"RPBE": "Plane-wave PAW in the DFT code, with a cutoff of 510 eV (the middle of a smooth one), 3 × 4 k-points shifted off Γ, Gaussian smearing of 0.15 eV extrapolated to zero, and a dipole correction. Spin is collinear, with a free moment. Each site and saddle is converged to 0.03 eV/Å on DFT's own forces, and each saddle's DFT curvature along its path is negative or nearly zero, unless a doubt says otherwise. Forces had an SCF tolerance of 1e-6 eV an atom, which is looser than the default. Each energy had the default, and the program's search for lower electronic states. In a magnetic slab that search keeps the order of the slab's moments.", "r²SCAN+rVV10": "Converged in the same way at its own lattice constant (-2.1%), with a cutoff of 570 eV. Its points began at RPBE's, and it had no search of its own for other sites or paths.", "search": "The learned potential PET-MAD-S v1.6.0, corrected to this case's 20 RPBE points, proposed the structures. From 8 unlike places it found 2 sites and traced 4 paths between sites. Exchange with the surface's atoms isn't covered. Every energy here is DFT's, but which sites a saddle joins, and the stability of each point in other directions, rest on that corrected potential.", "left_out": "The energies have no zero-point or thermal part, and no spin–orbit coupling. The cell is neutral, and the surface has no defects but those named."}, "known_errors": ["Against 87 measured barriers on flat faces, mostly of metals, r²SCAN+rVV10's median error is 26% (0.08 eV), more often too high than too low, which misses our mark of 20%. Between cases that share an adatom or a substrate and differ by over 0.1 eV, it has the right order in 169 of 186 pairs, with a mean error of 47% of the mean difference. The measurements have errors too, and those of different laboratories sometimes differ severalfold. On the 67 that all three have, the median errors are 25% in r²SCAN+rVV10, 26% in PBEsol and 19% in RPBE.", "Against 26 measured adsorption energies of metal atoms, nearly all on metals, r²SCAN+rVV10's median error is 26% (0.53 eV; always guessing the measured median gives 15%), and it binds too strongly in 21. That misses our mark of 10%.", "A harder search from other starts, begun on another potential, was made for 24 random cases of this sort. It changed none of 31 barriers by over 0.03 eV, and 2 more had a value in only one of the searches. Rearranged structures are only met by chance, and it met one over 0.1 eV below the usual search's lowest in 1 of those cases. In one its lowest site was 1.6 eV (20%) higher.", "In 15 random cases on flat metals, two more layers with a finer k-mesh and more vacuum changed barriers by a mean of 0.01 eV (2% of their mean size) and at most 0.03 eV, and adsorption energies by a mean of 0.04 eV (1% or less of their mean size) and at most 0.14 eV. In 1 case the larger cell gave no barrier. In one more the two cells' lowest sites were unlike structures, 2.8 eV apart.", "In 11 random cases on flat metals, a wider cell changed barriers by a mean of 0.01 eV (3% of their mean size) and at most 0.07 eV, and adsorption energies by a mean of 0.04 eV (1% of their mean size) and at most 0.11 eV. In one more the two cells' lowest sites were unlike structures, 1.1 eV apart."], "meanings": "An adsorption energy is from the clean slab and the free atom, and is negative where the atom binds. A barrier for hopping is the highest saddle on the lowest route that was found from the adatom's lowest site to a copy of it, less that site's energy. A structure counts as rearranged, and not as a site, if an atom of the slab has left its place, or if the adatom lies over 2 Å below where it would touch the slab from above (by covalent radii).", "energies_eV": {"barrier for hopping, in the easiest direction": {"RPBE": 0.264, "r²SCAN+rVV10": 0.463}, "barrier for hopping, in any other direction": {"RPBE": 0.575, "r²SCAN+rVV10": 0.566}, "adsorption energy": {"RPBE": -4.199, "r²SCAN+rVV10": -4.708}}, "rates_per_second": {"about": "At 25, 100, 250 and 400 °C, for crossing one copy of that saddle from the site that its barrier counts from, by transition-state theory with no tunnelling or recrossing. Every method takes RPBE's prefactors, which treat the adatom alone, on a held slab, as a quantum harmonic oscillator. The prefactors haven't been checked against measurements, and an error of 0.1 eV in a barrier changes a rate 49-fold at 25 °C and 5.6-fold at 400 °C.", "hopping, in the easiest direction": {"prefactor": "5.4e12, 5.5e12, 5.5e12, 5.6e12 (from vibrations of 2.8, 6.3 and 11.3 THz at the site, and 2.3 and 14.9 THz across the saddle)", "RPBE": "1.9e8, 1.5e9, 1.6e10, 5.9e10", "r²SCAN+rVV10": "8.0e4, 3.0e6, 1.9e8, 1.9e9"}, "hopping, in any other direction": {"prefactor": "8.1e12, 7.8e12, 7.6e12, 7.5e12 (from vibrations of 2.8, 6.3 and 11.3 THz at the site, and 3.3 and 8.1 THz across the saddle)", "RPBE": "1.6e3, 1.3e5, 2.2e7, 3.7e8", "r²SCAN+rVV10": "2.2e3, 1.8e5, 2.7e7, 4.3e8"}}, "routes_in_RPBE": {"barrier for hopping, in the easiest direction": "The route runs along the close-packed rows. On the corrected potential the route has 2 moves, of 1.3 and 1.3 Å, and advances by (2.5, 0.0) Å.", "barrier for hopping, in any other direction": "The route runs across the close-packed rows. On the corrected potential the route has 1 move, of 4.1 Å, and advances by (0.0, -4.1) Å."}, "sites_and_saddles_in_RPBE": {"lowest site": {"place": "a short bridge, on a row", "nearest_neighbours_A": "2 Co at 1.98", "height_over_the_clean_slab's_outermost_atom_A": 1.66, "most_displaced_atom_of_the_slab": "Co, by 0.16 Å", "adatom's_Bader_charge_e": -0.69, "adatom's_Hirshfeld_moment_muB_along_the_top_layer's": 0.11, "change_in_the_work_function_eV": 0.35, "atoms_around_the_adatom_A": "F 0.00 0.00 0.00; Co 1.28 0.00 -1.50; Co -1.28 0.00 -1.50; Co 0.00 2.07 -2.32; Co 0.00 -2.07 -2.32; Co 0.00 0.00 -3.68; Co 2.51 2.04 -2.29; Co -2.51 2.04 -2.29; Co 2.51 -2.04 -2.29; Co -2.51 -2.04 -2.29; Co 3.77 0.00 -1.67; Co -3.77 0.00 -1.67"}, "saddle of the hop in the easiest direction": {"energy_over_the_lowest_site_eV": 0.264, "place": "0.3 Å from the site atop an atom", "nearest_neighbours_A": "1 Co at 1.79", "height_over_the_clean_slab's_outermost_atom_A": 2.02, "most_displaced_atom_of_the_slab": "Co, by 0.25 Å", "adatom's_Bader_charge_e": -0.64, "adatom's_Hirshfeld_moment_muB_along_the_top_layer's": 0.17, "change_in_the_work_function_eV": 0.63, "adatom's_rough_share_of_the_motion_along_the_path": 0.98, "atoms_around_the_adatom_A": "F 0.00 0.00 0.00; Co 0.27 0.00 -1.77; Co -2.26 0.00 -2.03; Co 2.78 0.00 -2.05; Co -1.00 -2.04 -2.66; Co -0.99 2.05 -2.66; Co 1.52 -2.03 -2.66; Co 1.52 2.04 -2.66; Co -0.97 0.00 -4.08"}, "saddle of the hop in another direction": {"energy_over_the_lowest_site_eV": 0.575, "place": "a long bridge, in the trough", "nearest_neighbours_A": "1 Co at 2.18, 1 Co at 2.19, 2 Co at 2.34", "height_over_the_clean_slab's_outermost_atom_A": 1.15, "most_displaced_atom_of_the_slab": "Co, by 0.05 Å", "adatom's_Bader_charge_e": -0.71, "adatom's_Hirshfeld_moment_muB_along_the_top_layer's": 0.11, "change_in_the_work_function_eV": 0.12, "adatom's_rough_share_of_the_motion_along_the_path": 0.95, "atoms_around_the_adatom_A": "F 0.00 0.00 0.00; Co -1.30 0.00 -1.76; Co 1.30 0.00 -1.76; Co 0.00 2.06 -1.11; Co 0.00 -2.06 -1.11; Co -2.55 -2.08 -1.15; Co -2.55 2.08 -1.15; Co 2.55 -2.08 -1.15; Co 2.55 2.08 -1.15; Co 0.00 0.00 -3.93; Co -1.25 -2.04 -3.22; Co -1.25 2.04 -3.22; Co 1.26 2.04 -3.22; Co 1.26 -2.04 -3.22; Co -3.77 0.00 -1.78; Co 3.77 0.00 -1.78"}}, "clean_surface": {"work_function_eV": {"RPBE": 4.54, "r²SCAN+rVV10": 4.82}, "top_layer's_d_band_centre_from_the_Fermi_level_eV": {"RPBE": {"Co": -1.37}}, "largest_Hirshfeld_moment_of_an_atom_muB": {"RPBE": 1.88, "r²SCAN+rVV10": 1.96}}, "free_atom": {"moment_muB": {"RPBE": 1.0, "r²SCAN+rVV10": 1.0}}, "run_times": ["r²SCAN+rVV10 relaxation of a bulk metal in the DFT code (2 atoms): 14 s on 8 vCPUs (AMD EPYC).", "r²SCAN+rVV10 relaxation of a clean slab (64 atoms): 392 s on 16 vCPUs (AMD EPYC).", "RPBE relaxation of a bulk metal in the DFT code (2 atoms): 13 s on 8 vCPUs (AMD EPYC).", "RPBE relaxation of a clean slab, 2 runs (64 atoms): 38 to 169 s each on 16 vCPUs (AMD EPYC).", "search for sites and paths on the learned potential PET-MAD-S v1.6.0 (65 atoms): 91 s on 8 vCPUs (AMD EPYC).", "RPBE single points that steer the search in the DFT code, 3 runs (65 atoms): 13 to 20 s each on one H100.", "search for sites and paths on the learned potential PET-MAD-S v1.6.0, corrected to the DFT points so far, 3 runs (65 atoms): 173 to 384 s each on 8 vCPUs (AMD EPYC).", "RPBE points that settle a minimum, and its search for lower states, in the DFT code, 2 runs (65 atoms): 33 to 37 s each on one H100.", "RPBE points that settle a saddle, and its search for lower states, in the DFT code, 2 runs (65 atoms): 42 to 56 s each on one H100.", "RPBE single point of a clean slab, with the search for lower states, in the DFT code (64 atoms): 24 s on one H100.", "RPBE states of a free atom in the DFT code (1 atoms): 22 s on 8 vCPUs (AMD EPYC 9755).", "RPBE single points for the adatom's vibrations in the DFT code, 3 runs (65 atoms): 32 to 35 s each on one H100.", "r²SCAN+rVV10 single point of a clean slab, with the search for lower states, in the DFT code (64 atoms): 1,036 s on 16 vCPUs (AMD EPYC 9755).", "r²SCAN+rVV10 states of a free atom in the DFT code (1 atoms): 36 s on 8 vCPUs (AMD EPYC).", "r²SCAN+rVV10 points that settle a minimum, and its search for lower states, in the DFT code, 2 runs (65 atoms): 42 to 52 s each on one H100.", "r²SCAN+rVV10 points that settle a saddle, and its search for lower states, in the DFT code, 2 runs (65 atoms): 57 to 93 s each on one H100."]}